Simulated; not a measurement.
{"formula": "HfCo5B2", "space_group": "Immm", "property": "electric field gradients and quadrupole couplings", "method": {"name": "r²SCAN", "program": "dft", "known_error": "In our tests on 74 crystals, none a known magnet or with a U, 83 quadrupole couplings lay typically 10% from the measured ones, but small ones can be far off, and in four salts with nearly degenerate d orbitals Fe's Mössbauer splittings were mostly 1.6 to 3 times too large."}, "notes": ["The gradients are for atoms at rest. Vzz is the tensor's principal value of largest size. A coupling is the size of eQVzz/h, for the isotope's tabulated quadrupole moment Q (Stone, IAEA, INDC(NDS)-0833, 2021). A site's number counts its element's sites in the structure's order.", "Spin–orbit coupling is left out, which can move the gradients at and beside Hf. In our tests it moved some heavy elements' by next to nothing, and Bi's in Bi₂Se₃ by over half.", "The gradients are those of the magnetic state, whose order, uneven filling of the orbitals or slight distortion can give a site a gradient or an asymmetry that the structure's symmetry forbids. Where it makes a site's atoms differ, the largest is given. An NQR line leaves out the hyperfine field of that order, which would split it.", "The remaining notes are on the crystal's structure and ground state.", "r²SCAN puts the magnetic metals Cr, Fe and Co too low in energy beside many of their compounds, so one that has been made can seem unstable, most of all where that element is among its competing phases.", "r²SCAN can give a metal moments that are too large, or that the real one lacks, and can choose the wrong order."], "caution": "Some of these results are doubtful; see the notes after them.", "structure": {"cell": {"a": 3.156, "b": 6.39, "c": 8.307}, "sites": [["Hf", "2a", 0, 0, 0], ["Co", "2d", 0.5, 0, 0.5], ["Co", "8l", 0, 0.1918, 0.3466], ["B", "4j", 0.5, 0, 0.2481]], "relaxed_in": "r²SCAN", "starting_structure": "a calculated one from the Alexandria database"}, "values": {"sites": {"Hf": {"Vzz_1e21_V_per_m2": -8.38, "asymmetry": 0.34, "isotope": "177Hf", "quadrupole_coupling_size_MHz": 683, "highest_NQR_line_MHz": 145}, "Co1": {"Vzz_1e21_V_per_m2": -9.83, "asymmetry": 0.53, "isotope": "59Co", "quadrupole_coupling_size_MHz": 99.9, "highest_NQR_line_MHz": 20.8}, "Co2": {"Vzz_1e21_V_per_m2": 5.69, "asymmetry": 0.81, "isotope": "59Co", "quadrupole_coupling_size_MHz": 57.8, "highest_NQR_line_MHz": 11.5}, "B": {"Vzz_1e21_V_per_m2": 0.49, "asymmetry": 0.11, "Vzz_axis": "along a", "isotope": "11B", "quadrupole_coupling_size_MHz": 0.483, "highest_NQR_line_MHz": 0.242}}}, "ground_state": {"method": "r²SCAN", "program": "dft", "energy_above_hull_meV_per_atom": 158, "magnetic_order": "ferromagnetic"}, "notes_on_the_results": {"notes": ["By Löwdin's projections, B's p orbital along the axis of Vzz holds 0.91 electrons, and the two across it 1.00 each on average. These counts move charge from anions to cations, so they compare only between sites with like neighbours, and to about 0.03 electron. In our tests an imbalance of under 0.2 electron followed the gradient poorly.", "At Hf, Co1 and Co2, a coarser mesh of k-points may change the gradient by up to a quarter, or by 0.04 × 10²¹ V/m² where it is small.", "Where the asymmetry is near 1, Vzz's sign and axis say little."]}, "run_times": {"this_property": ["r²SCAN single point with electric field gradients, 2 runs (8 atoms, spin-polarised): 95 s (2,304 k-points) and 3.2 min (5,120 k-points) on 16 vCPUs (Intel Xeon).", "r²SCAN single point (8 atoms, 1,152 k-points, spin-polarised): 25 s on 16 vCPUs (AMD EPYC).", "Together these used 83 vCPU-minutes."]}}